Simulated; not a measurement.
{"formula": "MgIr2Si", "space_group": "P4/mmm", "property": "optical response and colour of a metal", "method": {"name": "r²SCAN", "program": "dft", "known_error": "In our tests on 21 metals, its reflectance near 633 nm missed the measured one by 4 percentage points in the median, but by 19 to 28 in copper, TiN and AuAl₂, and in an earlier test by 38 in VN."}, "notes": ["The spectrum is that of independent particles, without local fields or spin–orbit coupling. The free electrons' damping isn't calculated, but taken as 0.1 eV. The transitions between bands are smeared by 0.1 eV, and their lifetimes, which would smooth peaks and dips, are left out.", "A reflectance is a flat surface's at normal incidence, and the colour is that of its mirror reflection in daylight. They and ε are means over polarisations. The film is free-standing and has that mean ε, and the sunlight is AM1.5G. The sphere is far smaller than the wavelength, and a value for a range is a mean over photon energy. The dip is the lowest clear local minimum from 390 to 750 nm, and its place is only rough.", "The lowest plasmon is taken as the first energy at which ε₁ rises through zero with an ε₂ under 2, or under 5 if that zero is sharp. The strongest peak of energy loss can lie far higher. Over 8 eV ε₁ often grazes zero, so the plasmon can be many eV wide, and another zero could have counted. Its energy hasn't been tested against measurement."], "caution": "The crystal's structure or ground state is in some doubt; see the notes after the results.", "values": {"unscreened_plasma_energy_of_free_electrons_eV": 5.93, "least_unscreened_plasma_energy_over_polarisations_eV": 5.76, "polarisation_of_plasmon_and_onset": "none, as they are those of the mean ε", "lowest_plasmon_eV": 21.83, "interband_onset_eV": null, "reflectance_percent": {"450 nm": 42, "550 nm": 47, "633 nm": 48, "650 nm": 48}, "permittivity_at_633_nm": {"ε1": 0.07, "ε2": 11}, "dip_in_reflectance": {"wavelength_nm": 460, "reflectance_percent": 42}, "interband_ε2": {"0.5 eV": 41, "0.75 eV": 28, "1 eV": 20, "1.25 eV": 15, "1.5 eV": 12, "2 eV": 11, "3 eV": 13, "5 eV": 7.4}, "colour_CIELAB": {"L*": 74, "a*": 0, "b*": 5, "C*": 5}, "sunlight_absorbed_by_an_opaque_piece_percent": 42, "daylight_through_a_10_nm_film_percent": 36, "width_of_hyperbolic_range_eV": 0.0, "absorption_of_a_small_sphere_in_water_um2_per_um3": {"400 to 700 nm": 17, "700 to 1350 nm": 8.4}, "mean_interband_ε2_from_800_to_2500_nm": 22}, "structure": {"cell": {"a": 2.903, "c": 6.636}, "sites": [["Mg", "1a", 0, 0, 0], ["Ir", "2h", 0.5, 0.5, 0.2864], ["Si", "1b", 0, 0, 0.5]], "relaxed_in": "r²SCAN", "starting_structure": "a calculated one from the Alexandria database"}, "ground_state": {"method": "r²SCAN", "program": "dft", "energy_above_hull_meV_per_atom": 24, "magnetic_order": "none"}, "notes_on_the_results": {"notes": ["The DFT code found the electrons' ground state again for the spectrum, with its own PAW datasets, at the structure that an earlier build had relaxed. The spectrum's ε₁ includes, at each photon energy, the part from the empty bands above those that are summed, and from the atoms' cores where their datasets allow that.", "The free electrons' plasma energy is 5.93 eV (5.8 across c and 6.3 along c). The mean ε₁ first rises through zero at 1.95 eV, but with an ε₂ of 11 that is too damped to count as a plasmon. The lowest zero that is sharp, or has little loss, is the plasmon at 21.83 eV.", "The mean ε₂ of the transitions between bands is already over 1 at 0.3 eV, the lowest energy that is looked at, so no onset is given. A clear window, in which it stays under 1 just above the plasmon, is looked for only where the plasmon lies under 5 eV.", "At 633 nm, by axis, ε is 5.6 + 11i across c and −11 + 13i along c. Depending on the polarisation, it reflects 37% across c and 68% along c, a contrast of 31 points.", "The absorption of a small sphere of it in water has no strong, clear peak between 0.5 and 5 eV, but rises to 43 μm² per μm³ by 5 eV. The sphere's plasmon needs ε₁ near −3.5 and a small ε₂.", "From 1.59 eV to 3.95 eV, ε₁ is negative for one polarisation and positive for another, and that is the widest of several such stretches. But to count as hyperbolic it has to be larger in size than ε₂ in both, and no such range is 0.05 eV wide. Within that stretch it comes nearest at 2.04 eV, where ε is 6.2 + 11i across c and −9.5 + 12i along c.", "ε₁ only grazes zero at the plasmon of 21.83 eV, so a small change in ε₁ would remove that crossing. At energies just above the plasmon it stays under 0.02, and it turns negative again at 22.05 eV. Its widest positive stretch after that is from 22.65 eV to the spectrum's end, at 24.00 eV.", "The remaining notes are on the crystal's structure and ground state.", "Learned potentials relaxed some other structures of this formula and put them higher, and DFT didn't calculate them, so one may still be lower."]}, "run_times": {"this_property": ["r²SCAN single point with independent-particle optics (4 atoms, 1,024 k-points, 30 empty bands, k·p interpolation between the k-points): 22 s on 16 vCPUs (Intel Xeon)."]}}